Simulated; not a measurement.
{"formula": "K3AsS4", "space_group": "Pnma", "property": "orbital make-up of the electronic states", "method": {"name": "r²SCAN+rVV10, with Löwdin's projections of the states", "program": "our DFT code", "known_error": "In our tests on 61 crystals, our DFT code and VASP agreed within 0.05 eV on a centre and 1 point on a share nine times in ten, but another choice of orbitals often changes a share by 10 to 60% of itself, and typically moves a centre by 0.1 eV, or by 0.3 for an early metal's d and 0.7 for a metal's p."}, "notes": ["Our DFT code projects the states on free atoms' orbitals, made orthogonal by Löwdin's method, and our own script averages over energy, so counts and shares are approximate.", "A shell's centre is the mean energy of the middle 80% of its filled states, over all its element's atoms, and its marks are the means around their 10% and 90% points. Its count includes its share of the bonds, so a formally empty shell has one too.", "Energies are from the valence-band top, and states are counted down to −17 eV. A shell may have gaps between its marks, so its centre is a mean and needn't be a level. Weight in a distant band can pull a mark far out, and the centre too.", "The shares of the highest filled and the lowest empty state are means over any states that are degenerate with them. Those within 0.3 eV can differ, since a flatter band nearby can outweigh that state.", "The rest of the states lies in shells that aren't named, such as most elements' outer s, or in no orbital, as between the atoms. Most metals' empty p shells aren't projected on, so their neighbours' counts and shares take in part of that weight.", "The remaining notes are on the crystal's structure and ground state.", "The gap in r²SCAN+rVV10 is typically 20 to 30% too narrow, by our tests."], "values": {"filled_shells": {"K 3p": {"electrons_per_atom": 6.0, "centre_eV": -12.83, "lower_mark_eV": -13.2, "upper_mark_eV": -12.5}, "As 4s": {"electrons_per_atom": 1.4, "centre_eV": -12.59, "lower_mark_eV": -15.0, "upper_mark_eV": -7.8}, "As 4p": {"electrons_per_atom": 2.8, "centre_eV": null, "lower_mark_eV": null, "upper_mark_eV": -3.8}, "S 3p": {"electrons_per_atom": 4.9, "centre_eV": -1.46, "lower_mark_eV": -4.5, "upper_mark_eV": -0.3}}, "shares_within_0.3_eV_of_the_valence_band_top_percent": {"S 3p": 98, "the rest": 2}, "shares_within_0.3_eV_of_the_conduction_band_bottom_percent": {"S 3p": 59, "As 4s": 26, "As 4p": 1, "the rest": 15}, "shares_of_the_highest_filled_state_percent": {"S 3p": 98, "the rest": 1}, "shares_of_the_lowest_empty_state_percent": {"S 3p": 51, "As 4s": 22, "the rest": 26}}, "structure": {"cell": {"a": 9.045, "b": 10.523, "c": 9.244}, "sites": [["K", "4c", 0.1406, 0.25, 0.0842], ["K", "8d", 0.0554, 0.5435, 0.299], ["As", "4c", 0.2198, 0.25, 0.5209], ["S", "4c", 0.0043, 0.25, 0.4142], ["S", "4c", 0.1896, 0.25, 0.7536], ["S", "8d", 0.161, 0.5793, 0.9617]], "relaxed_in": "r²SCAN+rVV10", "starting_structure": "a calculated one from the Materials Project"}, "ground_state": {"method": "r²SCAN+rVV10", "program": "our DFT code", "energy_above_hull_meV_per_atom": 0, "magnetic_order": "none"}, "notes_on_the_results": {"notes": ["Part of As 4p lies far down, among the s bands, which pull its lower mark down to −12.0 eV, and can pull its centre too, which comes out at −6.40 eV, so neither is given as a value.", "The highest energy at which K 3p holds most of the states is −12.56 eV, and the next band begins 0.65 eV above that.", "The remaining notes are on the crystal's structure and ground state.", "The crystal's relaxation began in space group Pna2_1 with 32 atoms in the primitive cell, and ended within 0.03 Å of the higher symmetry of space group Pnma.", "An estimate puts this formula's other structure higher. It rests on a stored DFT result in our DFT code's r²SCAN, shifted by a fit to the scale of our DFT code's r²SCAN+rVV10. Only the shift depends on a structure that a learned potential relaxed."]}, "run_times": {"this_property": ["Our DFT code, r²SCAN+rVV10 single point with density of states (32 atoms, 3×3×3 k-mesh, 6×6×6 k-mesh for the density of states): 2.6 min on 16 vCPUs (AMD EPYC)."]}}